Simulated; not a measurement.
{"formula": "WMo5", "space_group": "C2/m", "property": "electric field gradients and quadrupole couplings", "method": {"name": "r²SCAN", "program": "dft", "known_error": "In our tests on 74 crystals, 83 quadrupole couplings of various elements lay typically 10% from the measured ones, and within 25% four times in five, though small ones can be far off."}, "notes": ["Spin–orbit coupling is left out, which can move the gradients at and beside W. In our tests it moved some heavy elements' by next to nothing, and Bi's in Bi₂Se₃ by over half."], "caution": "Some of these results are doubtful; see the notes after them.", "values": {"sites": null}, "structure": {"cell": {"a": 9.973, "b": 3.153, "c": 6.307, "beta": 108.43}, "sites": [["W", "2a", 0, 0, 0], ["Mo", "2c", 0, 0, 0.5], ["Mo", "4i", 0.333, 0, 0.1667], ["Mo", "4i", 0.3336, 0, 0.6666]], "relaxed_in": "r²SCAN", "starting_structure": "a calculated one from the Alexandria database"}, "ground_state": {"method": "r²SCAN", "program": "dft", "energy_above_hull_meV_per_atom": 6, "magnetic_order": "none"}, "notes_on_the_results": {"notes": ["The gradients are for atoms at rest. Vzz is the tensor's principal value of largest size, in 10²¹ V/m², and η its asymmetry. C_Q is the size of eQVzz/h, for ⁹⁵Mo, which has spin 5/2 and Q = −22 mb (Stone, IAEA, INDC(NDS)-0833, 2021). A site's number counts its element's sites in the structure's order. None is given as a value, since a gradient at Mo didn't settle.", "The gradient at Mo1 didn't settle, since its Vzz of about −0.62 changes by 0.20 on a coarser mesh of k-points.", "The gradient at Mo2 didn't settle, since its Vzz of about −0.71 changes by 0.20 on a coarser mesh of k-points.", "At Mo3, Vzz = +0.79 at 35° to its shortest bond (to Mo) and η = 0.30, so ⁹⁵Mo has C_Q = 0.419 MHz and its highest NQR line at 0.123 MHz. A coarser mesh of k-points changes it by 17%.", "By Löwdin's projections, Mo3's d orbitals hold 5.25 electrons, and dxy + dx²−y² − (dxz + dyz)/2 − dz² is +0.02, with z along the axis of Vzz. These counts move charge from anions to cations, so they compare only between sites with like neighbours, and to about 0.03 electron. A positive imbalance makes Vzz more positive, but uneven p orbitals, which aren't counted, often outweigh it.", "Vzz at other sites: W +0.85 (with η = 0.85, so of unsure sign). Vzz at W is unsure, since it changes much with the k-points.", "At another element's site that isn't called unsure, a coarser mesh of k-points may change the gradient by up to a quarter, or by 0.04 × 10²¹ V/m² where it is small."]}, "run_times": {"this_property": ["r²SCAN single point with electric field gradients, 2 runs (6 atoms): 12 s (3,888 k-points) and 13 s (1,920 k-points) on 16 vCPUs.", "r²SCAN single point (6 atoms, 972 k-points): 38 s on 4 vCPUs (Intel Xeon).", "Together these used 9.2 vCPU-minutes."]}}